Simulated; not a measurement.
{"material": "amorphous Zn₇₄Hf₁₅Sn₁₁ oxide", "nominal_atomic_percent": {"Hf": 6.64, "O": 55.75, "Sn": 4.87, "Zn": 32.74}, "how_its_cells_were_made": "The learned potential PET-MAD-S 1.6 cooled 6 melts of about 101 atoms (starting temperature 2300 to 2700 K) at 57 to 150 K/ps, with its pressure corrected to DFT's, to 45% of their starting temperature, and then to 300 K in a few ps. VASP, in r²SCAN+rVV10 without spin, then relaxed each glass's atoms and volume at 0 K. Springs kept the hot anions from pairing. So fast a quench leaves more disorder than a real glass has, and the composition may really crystallise or unmix.", "cell": "Number 5 of 6. One cell's values scatter about the glass's.", "atoms_in_the_cell": {"Hf": 6, "O": 55, "Sn": 5, "Zn": 33}, "structure": {"method": "A learned potential's quench, last relaxed in r²SCAN+rVV10 by our DFT code.", "cubic_cell_side_angstrom": 10.592, "positions_angstrom": {"Hf": [[7.0, 4.87, 5.33], [4.07, 3.31, 7.26], [1.28, 3.1, 2.24], [5.01, 9.6, 9.7], [5.62, 7.26, 1.35], [2.32, 6.09, 2.29]], "O": [[10.29, 4.65, 9.37], [1.1, 5.55, 5.63], [3.24, 10.36, 5.9], [8.48, 5.92, 3.91], [3.12, 2.75, 5.6], [8.63, 8.58, 5.78], [5.97, 8.87, 7.78], [0.42, 10.47, 7.46], [6.8, 8.69, 0.27], [6.76, 0.72, 2.35], [2.22, 6.41, 0.33], [1.19, 10.4, 4.22], [8.78, 8.46, 8.68], [8.88, 0.28, 0.2], [0.33, 1.38, 1.75], [0.54, 5.03, 2.1], [3.33, 9.61, 8.69], [2.4, 4.63, 7.93], [1.05, 8.22, 6.09], [7.31, 6.16, 8.86], [9.27, 9.22, 2.79], [3.0, 1.75, 2.68], [5.33, 1.72, 7.07], [7.87, 3.18, 5.92], [1.43, 9.46, 0.69], [10.49, 1.81, 9.53], [0.43, 2.96, 4.09], [7.24, 5.84, 1.08], [6.15, 0.13, 5.1], [6.3, 0.58, 9.6], [4.08, 0.54, 0.32], [3.77, 9.52, 3.25], [3.56, 6.89, 8.28], [4.31, 6.53, 2.73], [4.92, 5.86, 0.06], [4.21, 8.41, 0.48], [0.13, 2.99, 7.01], [2.85, 4.29, 2.95], [8.61, 5.72, 6.6], [3.55, 7.39, 5.54], [6.1, 3.49, 3.95], [1.48, 7.66, 3.22], [5.42, 4.55, 6.48], [7.69, 3.34, 9.39], [5.72, 3.17, 1.23], [8.79, 3.4, 1.72], [0.96, 7.29, 8.71], [6.43, 8.23, 3.11], [9.29, 0.72, 4.89], [8.1, 0.68, 7.57], [4.77, 3.59, 9.25], [2.03, 3.37, 0.15], [2.65, 2.02, 8.36], [9.72, 7.07, 0.86], [6.34, 6.89, 5.79]], "Sn": [[1.09, 3.31, 8.87], [2.42, 8.85, 4.64], [1.99, 6.64, 7.05], [7.69, 7.5, 7.28], [6.31, 4.51, 10.35]], "Zn": [[9.1, 5.36, 1.97], [7.91, 9.87, 1.55], [3.53, 2.23, 10.2], [7.27, 2.72, 2.55], [0.19, 8.39, 1.86], [9.07, 2.34, 0.19], [3.38, 5.39, 9.62], [8.23, 7.95, 3.89], [2.67, 1.19, 4.54], [10.16, 0.42, 3.18], [9.57, 2.6, 5.27], [10.47, 9.85, 5.64], [8.72, 4.73, 8.3], [6.27, 2.05, 5.32], [0.38, 6.14, 10.31], [5.01, 10.33, 6.65], [9.97, 5.92, 5.1], [6.81, 1.99, 8.29], [5.85, 1.29, 0.75], [0.27, 0.29, 0.13], [8.01, 10.18, 9.23], [5.6, 10.1, 3.36], [2.32, 0.25, 7.6], [2.44, 8.24, 9.98], [1.46, 3.67, 5.58], [2.86, 10.49, 1.75], [5.08, 7.34, 4.28], [0.01, 8.77, 8.1], [7.87, 10.41, 5.84], [9.84, 1.39, 7.71], [4.88, 7.32, 7.08], [8.17, 7.27, 10.33], [4.43, 3.27, 2.81]]}}, "density": {"method": "The volume that VASP's r²SCAN+rVV10 gave after the learned potential's quench.", "known_error": "It was 4% from the measured density (root mean square) in 45 oxide glasses and dense films.", "g_per_cm3": 6.57}, "thermal_conductivity": {"method": "Calculated by the harmonic theory of Allen and Feldman, in r²SCAN+rVV10 without spin, by our plane-wave PAW DFT code. That relaxed the cell's atoms again at its volume, to 0.003 eV/Å, and found its force constants by perturbation theory, at 500 eV and Γ. They were interpolated to 4×4×4 wavevectors, with the long-ranged forces of the Born charges. A mode's diffusivity sums its couplings to the others by the heat flux, and we gave that sum's delta function a Gaussian's standard deviation of 0.97 meV, which is four spacings of the lower half of the modes. The modes have Bose–Einstein statistics, and the structure is frozen at every temperature. Anharmonicity, the long free paths of sound waves, any electrons' heat and a film's interfaces are left out.", "known_error": "It usually reads low, and it failed its check on films. For about 55 bulk oxide glasses at room temperature, it gave a median 0.8 of the measured value, and 0.65 to 1.1 for eight in ten. About a quarter of those were measured as diffusivities, which we multiplied by our own heat capacities. For 19 oxide and nitride films the median was 0.8 too, but that range was 0.5 to 1.6, and it predicted the changes between one laboratory's films no better than assuming none. In–Zn and In–Ga–Zn oxides read 0.45 to 0.75, and no oxide of Hf or Zr could be checked. Other temperatures are nearly unchecked, and the cold values can be much lower still, as Si₃N₄'s was at 100 K.", "at_300_k_w_per_m_k": 0.784, "along_x_y_and_z_at_300_k_w_per_m_k": [0.8, 0.777, 0.774], "by_temperature_w_per_m_k": {"100 K": 0.456, "150 K": 0.588, "200 K": 0.678, "250 K": 0.741, "300 K": 0.784, "400 K": 0.835, "500 K": 0.863, "600 K": 0.88}}, "dielectric_response": {"method": "Perturbation theory in r²SCAN+rVV10 by our DFT code, on a shifted 2×2×2 mesh, with the ions' part from the harmonic modes at Γ. One soft mode can dominate that part in a cell.", "known_error": "These weren't themselves checked against measurements. In 356 oxide cells both constants were a median 2% above those of a method in VASP, whose static constant erred by about 25% against measured oxides. That one was 1.6 to 1.8 times too high for five of nine films with much La or Zr, and only 0.4 to 0.6 of the four highest measured constants, those of Nb₂O₅, SrTa₂O₆, LaLuO₃ and a bismuth borate.", "electronic_dielectric_constant": 4.24, "static_dielectric_constant": 15.7, "mean_born_charges_e": {"Hf": 4.82, "O": -2.17, "Sn": 4.02, "Zn": 2.14}}, "notes_on_the_results": {"remarks": ["1 of the 6 melts showed Bragg peaks at first, and ended amorphous only when cooled again, faster."]}, "run_times": ["r²SCAN+rVV10 relaxation, perturbation theory with a field and Allen–Feldman sums in our DFT code (99 atoms): 442 s on 16 vCPUs (AMD EPYC)."]}